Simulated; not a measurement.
{"formula": "Fr2AgCl5", "space_group": "I4mm", "property": "band gap", "method": {"name": "HSE06, without phonons or spin–orbit coupling, but for the values that name the coupling", "program": "dft", "known_error": "In our one test on a compound with trivalent Cu, Ag or Au, the mixed-valent AgO, HSE06's gap was a few tenths of an eV narrower than the measured one, though it often overstates other metals' gaps between d levels."}, "notes": ["HSE06's band edges were sought on its k-mesh, at points where the ground state's bands lie at or near their edges, and where its own levels pointed to a narrower gap. So a place that symmetry doesn't fix is usually taken from those bands, and is only rough.", "The change that spin–orbit coupling makes to the gap is from HSE06 made self-consistent with it.", "Coordinates of k are in the reciprocal axes of the conventional cell.", "The remaining notes are on the crystal's structure and ground state.", "Nearly all the compounds of Fr from which the hull is built are copies of like elements' compounds, so a missing competing phase is likelier than usual."], "values": {"band_gap_eV": 1.02, "gap_type": "indirect", "valence_top_at": "Γ", "conduction_bottom_at": "zone-boundary point k = (0.5, 0.5, 0.5)", "least_direct_gap_eV": 1.27, "least_direct_gap_at": "near k = (0.2, 0.2, 0)", "band_gap_with_spin_orbit_eV": 1.01, "least_direct_gap_with_spin_orbit_eV": 1.24}, "structure": {"cell": {"a": 7.25, "c": 10.21}, "sites": [["Fr", "4b", 0, 0.5, 0], ["Ag", "2a", 0, 0, 0.231], ["Cl", "2a", 0, 0, 0.9551], ["Cl", "8c", 0.2283, 0.2283, 0.2532]], "relaxed_in": "r²SCAN+rVV10", "starting_structure": "a guess, made by putting other elements into another crystal's structure, with its cell estimated from like compounds, by learned potentials and a fit to DFT's volumes"}, "ground_state": {"method": "r²SCAN+rVV10", "program": "dft", "energy_above_hull_meV_per_atom": 60, "band_gap_eV": 0.53, "band_gap_with_spin_orbit_eV": 0.52, "magnetic_order": "none"}, "notes_on_the_results": {"notes": ["In hindsight, the test on AgO probably shows no error of HSE06's."]}, "run_times": {"this_property": ["HSE06 single point with band energies, 2 runs (8 atoms): 15 s (16 k-points, bands at 2 k-points) and 46 s (75 k-points, bands at 5 k-points) on 16 vCPUs (Intel Xeon).", "HSE06 single point (8 atoms, 75 k-points): 49 s on 16 vCPUs (Intel Xeon).", "HSE06+SOC single point with band energies (8 atoms, 16 k-points, bands at 2 k-points): 4.3 min on 32 vCPUs (Intel Xeon).", "Together these used 2.8 vCPU-hours."]}}